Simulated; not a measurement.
{"formula": "La2Ir5Ge4", "space_group": "Fmmm", "property": "plasma frequency and Fermi velocity", "method": {"name": "r²SCAN", "program": "The DFT code and BoltzTraP2 26.3.1", "known_error": "In our tests on 28 metals, its plasma frequencies missed the measured ones by 13% in the median and were mostly too high, most of all in the magnets Fe and FeSn, at 1.7 and 2.6 times the measured."}, "notes": ["BoltzTraP2 interpolated the bands from 1323 irreducible k-points. The sums over the Fermi surface are at 300 K, without spin–orbit coupling. The plasma frequency is Drude's, unscreened. All electrons are taken to have one mean free path λ, which isn't calculated. Correlations that make electrons heavier are left out."], "values": {"plasma_frequency_eV": 3.63, "rms_fermi_velocity_1e5_m_per_s": 4.73, "resistivity_times_mean_free_path_1e-16_ohm_m2": 19.6, "lowest_plasma_frequency_eV": 2.38, "highest_plasma_frequency_eV": 5.29, "resistivity_times_mean_free_path_along_best_axis_1e-16_ohm_m2": 10.2, "resistivity_times_mean_free_path_along_worst_axis_1e-16_ohm_m2": 36.1}, "structure": {"cell": {"a": 5.695, "b": 9.897, "c": 14.738}, "sites": [["La", "8i", 0, 0, 0.3725], ["Ir", "4a", 0, 0, 0], ["Ir", "8e", 0.25, 0.25, 0], ["Ir", "8f", 0.25, 0.25, 0.25], ["Ge", "16m", 0, 0.1615, 0.1285]], "relaxed_in": "r²SCAN", "starting_structure": "a calculated one from the Alexandria database"}, "ground_state": {"method": "r²SCAN", "program": "dft", "energy_above_hull_meV_per_atom": 71, "magnetic_order": "none"}, "notes_on_the_results": {"notes": ["The plasma frequency is 5.29 eV along c, 2.41 along b and 2.38 along a, with a root mean square of 3.63. On their own k-mesh, these sums have 0.42 states per eV and atom at the Fermi level.", "The resistivity times λ is 10.2 × 10⁻¹⁶ Ω m² along c, 35.8 along a and 36.1 along b, with a harmonic mean of 19.6."]}, "run_times": {"this_property": ["r²SCAN single point with band energies, 7 runs (11 atoms, 240 k-points): from 9 s (bands at 77 k-points) to 49 s (bands at 1,323 k-points) on 16 vCPUs, summing to 2.9 min.", "BoltzTraP2, band interpolation and Boltzmann transport, 4 runs (11 atoms, 4 bands): from 3 s (77 irreducible k-points) to 10 s (1,323 irreducible k-points) on 4 vCPUs (Intel Xeon), summing to 21 s.", "Together these used 48 vCPU-minutes."]}}